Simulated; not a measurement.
{"formula": "SrGe4O9", "space_group": "P321", "property": "surface energy and band edges", "of": {"face": "(1 1 -2 1)", "terminations": ["O, with Ge at 0.28 Å beneath it as cut", "O, with O at 0.13 Å, O at 0.29 Å, O at 0.44 Å, O at 0.58 Å and GeO2 at 0.72 Å beneath it as cut"]}, "method": {"name": "r²SCAN on a slab", "program": "dft"}, "notes": ["The cut parts a slightly buckled plane of atoms, and a face that ends in the whole plane can have very different values.", "The slab's two sides differ, so its energy and stress are their means, and any pair of numbers is in the order of the terminations.", "The slab is bare and stoichiometric. A learned potential (PET-OMat) chose its cut.", "The remaining notes are on the crystal's structure and ground state.", "The gap in r²SCAN is typically 20 to 30% too narrow, by our tests."], "caution": "Some of these results are doubtful; see the notes after them.", "values": {"mean_surface_energy_J_per_m2": null, "ionisation_energy_eV": null, "electron_affinity_eV": null}, "structure": {"cell": {"a": 11.376, "c": 4.77}, "sites": [["Sr", "3e", 0.3273, 0, 0], ["Ge", "1a", 0, 0, 0], ["Ge", "2d", "1/3", "2/3", 0.1077], ["Ge", "3f", 0.8204, 0, 0.5], ["Ge", "6g", 0.1499, 0.659, 0.6008], ["O", "3f", 0.5111, 0, 0.5], ["O", "6g", 0.0608, 0.1545, 0.237], ["O", "6g", 0.1101, 0.785, 0.7057], ["O", "6g", 0.1799, 0.5776, 0.8787], ["O", "6g", 0.2499, 0.5106, 0.3287]], "relaxed_in": "r²SCAN", "starting_structure": "a measured one from the Crystallography Open Database", "slab": {"atoms": 210, "thickness_A": 18.3, "surface_cell": {"a": 12.34, "b": 12.34, "gamma": 106.0}}}, "ground_state": {"method": "r²SCAN", "program": "dft", "energy_above_hull_meV_per_atom": 0, "magnetic_order": "none"}, "notes_on_the_results": {"notes": ["As cut, the slab has an electric field inside, from a polar cut or from charge that passes between its sides, and it wasn't relaxed. Another termination of this face needn't have one. Such a field tilts a slab's levels, and makes its energy depend on its thickness. So its figures are unreliable, and none is given as a value.", "The cut breaks 6.2 Ge–O (1.74 to 1.91 Å) and 4.1 Sr–O (2.61 to 2.99 Å) bonds per nm², besides 2.1 Sr–O (3.17 Å) contacts, for the two new faces together."], "on_the_method": {"known_error": "None applies, since it gives no value."}}, "run_times": {"this_property": ["The learned potential PET-OMat, first guess at the structure, which DFT may not use (42 atoms): 8 s on 4 vCPUs (Intel Xeon).", "The learned potential PET-OMat, screening and relaxations of candidate slabs, 7 runs: from 9 s (at most 128 atoms) to 8.5 min (at most 200 atoms, 3 faces) on 16 vCPUs, summing to 31 min.", "r²SCAN single point, 15 runs: from 24 s (42 atoms, 36 k-points) to 17 min (210 atoms, 25 k-points, cell with vacuum) on 16 vCPUs (AMD EPYC), summing to 79 min.", "r²SCAN single point, 4 runs (42 atoms): from 26 s (24 k-points) to 57 s (28 k-points) on 4 vCPUs (AMD EPYC), summing to 2.7 min.", "r²SCAN single point (252 atoms, 20 k-points, cell with vacuum): 21 min on 32 vCPUs (Intel Xeon).", "r²SCAN relaxation in a fixed cell, 2 runs (8 k-points, cell with vacuum): 72 s (84 atoms, 8 steps) and 2.4 min (126 atoms, 9 steps) on 16 vCPUs (AMD EPYC).", "r²SCAN single point with band energies (126 atoms, 10 k-points, bands at 18 k-points, cell with vacuum): 4.4 min on 16 vCPUs (AMD EPYC).", "r²SCAN single point with band energies, 2 runs (42 atoms, bands at 1 k-point): 23 s (16 k-points) and 24 s (20 k-points) on 4 vCPUs (AMD EPYC).", "HSE06 single point with band energies (42 atoms, 16 k-points, bands at 2 k-points): 1.8 min on 16 vCPUs (AMD EPYC).", "HSE06 single point (84 atoms, 6 k-points, cell with vacuum): 67 min on 16 vCPUs (AMD EPYC).", "Together these used 61 vCPU-hours.", "These runs were for 5 cuts of its faces together."]}}